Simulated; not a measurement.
{"formula": "MgNi2O4", "space_group": "Pnma", "property": "band gap", "method": {"name": "HSE06, without phonons or spin–orbit coupling", "program": "dft", "known_error": "In our tests HSE06 and r²SCAN disagreed on which magnets are half-metals, as on Co₂MnSi and Co₂FeSi, and we have no test of one spin's gap against measurement."}, "notes": ["HSE06 exaggerates a metal's splitting of the spins, and can make a half-metal of one that really has no such gap, or no moments.", "The calculation keeps the crystal's symmetry, so it could miss a gap that needs orbitals or charges to order, or atoms to pair.", "The remaining notes are on the crystal's structure and ground state.", "r²SCAN+U can choose the wrong magnetic order, or give one to a crystal that really has none."], "caution": "Some of these results are doubtful; see the notes after them.", "structure": {"cell": {"a": 8.65, "b": 2.868, "c": 10.069}, "sites": [["Mg", "4c", 0.2494, 0.25, 0.1611], ["Ni", "4c", 0.0618, 0.25, 0.385], ["Ni", "4c", 0.0837, 0.25, 0.8991], ["O", "4c", 0.0964, 0.25, 0.5743], ["O", "4c", 0.2846, 0.25, 0.822], ["O", "4c", 0.381, 0.25, 0.531], ["O", "4c", 0.4752, 0.25, 0.2871]], "relaxed_in": "r²SCAN+U (U = 2.4 eV on Ni)", "starting_structure": "a calculated one from the Materials Project"}, "values": {"band_gap_eV": 0.0, "gap_of_one_spin_eV": 3.76, "sizes_of_the_largest_moments_within_atomic_spheres_μB": {"Ni": 1.23, "O": 0.16}}, "ground_state": {"method": "r²SCAN+U", "program": "dft", "energy_above_hull_meV_per_atom": 84, "band_gap_eV": 0.0, "magnetic_order": "ferromagnetic"}, "notes_on_the_results": {"notes": ["Those differ slightly, which adds to the error of any difference between the runs, and can by itself fail a check.", "It is a half-metal in HSE06: the minority spin has a gap of 3.76 eV, with the Fermi level about 1.5 eV above the gap's lower edge.", "In r²SCAN+U it is a half-metal too.", "The remaining notes are on the crystal's structure and ground state.", "Another structure of this formula, one from our own calculations in space group Imma, lies 80 meV per atom below the crystal.", "The crystal comes out as a metal with its U, which suits insulators: a U favours moments, and an order of charges or orbitals that would open a gap can be missed."]}, "run_times": {"this_property": ["HSE06 single point with band energies, 2 runs (28 atoms, 72 k-points, bands at 9 k-points, spin-polarised): 4.2 to 5.2 min each on 16 vCPUs (Intel Xeon).", "PBEsol+U single point, 3 runs (28 atoms, 12 k-points, spin-polarised): 16 to 23 s each on 4 vCPUs (Intel Xeon), summing to 59 s.", "PBEsol+U search for the lowest filling of the orbitals (28 atoms, 12 k-points, spin-polarised, light settings): 52 s on 4 vCPUs (Intel Xeon).", "PBEsol+U single point, 3 runs (28 atoms, 12 k-points, spin-polarised): 56 to 69 s each on 4 vCPUs (Intel Xeon), summing to 3.2 min.", "Together these used 2.8 vCPU-hours."]}}